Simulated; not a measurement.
{"step": "CH2C(C)CH* → CH2CC* + CH*", "face": "θ-CuAl₂(101)", "about": "Part of a network of reactions for the thermal atomic layer deposition of CuAl2 on itself. The slab was cut from the crystal at rev-vdW-DF2's lattice (a = 6.044, c = 4.870 Å), and is 6.3 Å thick, with its lowest 42% of atoms held and Al and Cu outermost. In rev-vdW-DF2 its surface energy is 20% above that of the lowest face that was tried, (001), at chemical potentials midway between those of the film's equilibria with its two neighbouring solids. In rev-vdW-DF2's tests of this slab with Cl, CO and an adatom, a finer k-mesh than the energies' moved an energy of adsorption by up to 0.03 eV (2.5%), a wider cell (where the site was the same) by 0.01 eV (1.1%), and more held layers by 0.11 eV (10.4%), where the percentages are of those energies' mean size. By rev-vdW-DF2's static energies this ending would take up more Al even at the film's Al-poor limit, so a lone fragment here binds to a face that would probably be partly covered. The film is taken to be this form of the crystal, though it may grow in another, or be amorphous.", "method": "Plane-wave PAW DFT in our DFT code. rev-vdW-DF2 made the structures and vibrations, from starts that learned potentials proposed, and r²SCAN+rVV10, optB88-vdW and RPBE are single points on those structures. optB88-vdW is close kin to rev-vdW-DF2, so their agreement shows little, and RPBE has no dispersion, so it binds large fragments too weakly. A star marks what is adsorbed. Each fragment is alone in its cell on a clean face, where a film that grows is crowded and rough. Energies are electronic, with no zero-point energy unless they say so. The slab is Al48Cu24, with its lowest 30 atoms held, in a cell of 1.41 nm² by 22.5 Å, with a dipole correction. Its k-mesh is 2×2 shifted for structures and 3×3 shifted for energies, which are extrapolated from a Gaussian smearing of 0.2 eV. Each energy had a search for lower electronic states. rev-vdW-DF2's also tested for a magnet, and the other methods have spin only where it found one. Wavenumbers are with the slab held still, so by the reduced mass the stretch of a bond to one of its atoms is too low, by up to about half where that atom is much the lighter. Reactants and products are each at their lowest found, and apart, from runs that aren't among those timed here. Atoms count as bonded within 1.22 times the sum of their covalent radii plus 0.1 Å, and hollows of different stacking aren't told apart.", "search": "The learned potential PET-MAD began 18 scans and 40 guesses with the bonds half made, and refined the lowest, which it also tried at 24 other places. Another learned potential climbed from 32 copies of the lowest tops. DFT tried 3 of the lowest paths, and a lower one may exist. Moves between sites and conformers are taken to be faster than the step. One calculator jumped between all these structures, which is the likely cause of any warning on its trajectory's energy.", "known_errors": ["Against 15 barriers of small molecules on Ru, Rh, Ir and NiAl, derived from measurements (three are those of functionals that match molecular beams, one of them RPBE), the mean absolute error was 0.41 eV (46% of the mean size) in rev-vdW-DF2, 0.50 (55%) in r²SCAN+rVV10, 0.35 (39%) in optB88-vdW and 0.16 (18%) in RPBE. On average rev-vdW-DF2 put the 7 from the gas 0.56 eV (77%) too low, the 5 splittings on the surface 0.29 eV (31%) too low and the 3 recombinations 0.28 eV (22%) too high. In rev-vdW-DF2, 29 differences between them of over 0.2 eV (0.87 on average) were 58% off, and 86% had the right sign. So rev-vdW-DF2 missed our pass mark (0.2 eV and 25%, with differences under 50% off and 85% right in sign). RPBE met it. Trends between faces are barely tested. No measured case had a halogen, a precursor or a large ligand, or was on Mo or a silicide.", "A random 162 steps were searched again on PET-MAD alone, about three times as hard and from another seed. In rev-vdW-DF2 its top was over 0.1 eV lower (about 14% of a typical barrier) in 24, and that much higher in 11. Only 10 of the lower ones were converged saddles that lead to the products, and those were at most 0.5 eV lower.", "As a test of the program alone, VASP made r²SCAN+rVV10 single points on the same structures for 1099 steps of smaller fragments without spin. Its barriers differed from our DFT code's by a mean 0.004 eV (0.6% of their mean size), and by at most 0.03."], "outcome": "The top is a saddle that was converged on DFT's forces, with a negative curvature along its mode. DFT relaxations from its two sides gave the structures before and after it. Those could stop at 0.05 eV/Å, so either may be a shelf and no true minimum.", "top_above_the_reactants_eV": {"rev-vdW-DF2": 1.49, "r²SCAN+rVV10": 1.44, "optB88-vdW": 1.49, "RPBE": 1.46, "range": "0.05 eV, 3% of their mean size (0.05 eV without RPBE)"}, "reaction_energy_eV": {"rev-vdW-DF2": 0.72, "r²SCAN+rVV10": 0.73, "optB88-vdW": 0.66, "RPBE": 0.74, "range": "0.08 eV, 11% of their mean size (0.07 eV without RPBE)", "signs": "agree"}, "rates": {"about": "By transition-state theory, at kT/h over the highest in free energy of the top and the two sides, with no tunnelling, diffusion or count of equivalent paths. Where two fragments meet, a constant is per site, and is to be multiplied by both coverages. The adsorbate's atoms vibrate harmonically on a rigid slab, with imaginary modes and those under 50 cm⁻¹ raised to that, which understates the entropy of what is loosely bound.", "°C": [200, 300, 400], "forward": {"rev-vdW-DF2_zero_point_change_to_the_top_eV": -0.1, "rev-vdW-DF2_prefactor_over_the_top_at_300_°C_per_s": "1.3e+13", "log10_rate_constant_per_s": {"rev-vdW-DF2": [-1.8, 0.8, 2.7], "r²SCAN+rVV10": [-1.3, 1.3, 3.1], "optB88-vdW": [-1.9, 0.8, 2.7], "RPBE": [-1.5, 1.1, 2.9], "range": [0.6, 0.5, 0.4], "range_without_RPBE": [0.6, 0.5, 0.4]}}, "backward": {"rev-vdW-DF2_zero_point_change_to_the_top_eV": -0.02, "rev-vdW-DF2_prefactor_over_the_top_at_300_°C_per_s": "5.3e+12", "log10_rate_constant_per_s": {"rev-vdW-DF2": [4.7, 6.1, 7.1], "r²SCAN+rVV10": [5.2, 6.6, 7.5], "optB88-vdW": [4.0, 5.6, 6.7], "RPBE": [5.1, 6.5, 7.4], "range": [1.2, 1.0, 0.8], "range_without_RPBE": [1.2, 1.0, 0.8]}}}, "in_rev-vdW-DF2": {"apart": {"CH2C(C)CH*": "C to 3 Al; C to 1 Al (×2); C to 1 Al and 1 Cu", "CH*": "C to 3 Al and 1 Cu", "CH2CC*": "C to 3 Al; C to 1 Al and 1 Cu; C to 1 Cu"}, "along_the_path": {"before": {"eV_against_the_top_on_the_structures_mesh": -1.37, "parting_C2–C3_Å": 1.43, "bonded": "C to 3 Al; C to 1 Al and 1 Cu; C to 1 Al"}, "top": {"eV_against_the_top_on_the_structures_mesh": 0.0, "parting_C2–C3_Å": 2.14, "bonded": "C to 3 Al; C to 1 Al and 1 Cu; C to 2 Al and 1 Cu; C to 1 Al"}, "after": {"eV_against_the_top_on_the_structures_mesh": -0.28, "parting_C2–C3_Å": 2.84, "bonded": "C to 3 Al; C to 1 Al and 1 Cu; C to 2 Al and 1 Cu; C to 1 Al"}}, "at_the_top": {"bonds_to_the_slab_Å": {"C1–Al(s)": [2.04, 2.06, 2.06], "C2–Cu(s)": [2.06], "C2–Al(s)": [2.48], "C3–Cu(s)": [1.95], "C3–Al(s)": [1.99, 2.07], "C5–Al(s)": [2.14]}, "own_bonds_Å": {"C1–C2": 1.4, "C3–H4": 1.1, "C2–C5": 1.43, "C5–H6": 1.1, "C5–H7": 1.09}, "bader_charge_e": -3.7, "bader_charges_e": {"C1": -1.69, "C2": -0.22, "C3": -1.45, "H4": 0.06, "C5": -0.47, "H6": 0.04, "H7": 0.04}, "work_function_eV": {"clean": 4.6, "with_it": 4.31}, "d_band_centre_of_the_bonded_atoms_when_clean_eV": -3.3, "largest_move_of_a_slab_atom_Å": 0.72, "wavenumbers_cm-1": "317i 211 274 299 365 372 475 494 519 568 692 722 843 848 972 1031 1319 1402 2951 3025 3055", "structure_Å": "C1 0.00 0.00 -0.01; C2 1.18 0.14 0.73; C3 2.43 -1.60 0.83; H4 2.43 -1.57 1.92; C5 1.50 1.16 1.68; H6 0.66 1.56 2.28; H7 2.44 1.07 2.23; Al(s) 0.67 -0.24 -1.95; Al(s) -1.39 1.45 -0.39; Al(s) -1.25 -1.64 -0.05; Cu(s) 2.88 -0.15 -0.40; Al(s) 1.68 2.45 -0.02; Al(s) 1.59 -2.96 -0.36; Al(s) 4.24 -2.23 0.03"}}, "run_times": ["a search for a fragment's poses with the learned potential PET-MAD (79 atoms): 422 s on 16 vCPUs (AMD EPYC).", "a search for a step's saddles with the learned potential PET-MAD (79 atoms): 1,360 s on 16 vCPUs (Intel Xeon).", "rev-vdW-DF2 search for a saddle and its ends in our DFT code, with the learned potential PET-MAD choosing the steps, 2 runs (79 atoms): 801 to 1,357 s each on 16 vCPUs (Intel Xeon).", "rev-vdW-DF2 relaxation of a slab in our DFT code (72 atoms): 53 s on 16 vCPUs (Intel Xeon).", "rev-vdW-DF2 single point on a slab in our DFT code, with a search for lower electronic states, 3 runs (72 to 79 atoms): 18 to 276 s each on 16 vCPUs (AMD EPYC, Intel Xeon).", "r²SCAN+rVV10 single point on a slab in our DFT code, with a search for lower electronic states, 2 runs (72 to 79 atoms): 152 to 244 s each on 16 vCPUs (Intel Xeon).", "optB88-vdW single point on a slab in our DFT code, with a search for lower electronic states, 2 runs (72 to 79 atoms): 28 to 99 s each on 16 vCPUs (AMD EPYC, Intel Xeon).", "RPBE single point on a slab in our DFT code, with a search for lower electronic states, 2 runs (72 to 79 atoms): 21 to 50 s each on 16 vCPUs (AMD EPYC, Intel Xeon).", "searches for saddles and their ends with a learned potential, and not DFT (79 atoms): 13 s on one shared H100.", "rev-vdW-DF2 force constants of an adsorbate by finite differences in our DFT code, 2 runs (79 atoms): 300 to 426 s each on 16 vCPUs (AMD EPYC, Intel Xeon)."]}